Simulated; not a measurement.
{"formula": "HfTiSnO6", "space_group": "P4_2nm", "property": "band gap under pressure", "method": {"name": "r²SCAN, from cells of slightly less and more volume with the shape and atoms relaxed, at 0 K", "program": "dft", "known_error": "In our tests of r²SCAN on nine mostly stiff crystals without moments, the gap's dE/d ln V was on average 1.0 eV from the measured one and its dE/dP 7 meV per GPa, though a soft crystal's error per GPa can be many times that."}, "notes": ["The slopes leave out spin–orbit coupling, which can change them.", "The remaining notes are on the crystal's structure and ground state.", "The gap in r²SCAN is typically 20 to 30% too narrow, by our tests."], "values": {"gap_slope_with_pressure_meV_per_GPa": 14.6, "gap_slope_with_log_volume_eV": -3.2, "least_direct_gap_slope_with_log_volume_eV": -3.2, "hydrostatic_bulk_modulus_GPa": 219}, "structure": {"cell": {"a": 4.736, "c": 9.382}, "sites": [["Hf", "2a", 0, 0, 0], ["Ti", "2a", 0, 0, 0.3316], ["Sn", "2a", 0, 0, 0.6667], ["O", "4c", 0.1919, 0.1919, 0.1747], ["O", "4c", 0.1902, 0.1902, 0.4944], ["O", "4c", 0.2044, 0.2044, 0.8323]], "relaxed_in": "r²SCAN", "starting_structure": "a calculated one from the Alexandria database"}, "ground_state": {"method": "r²SCAN", "program": "dft", "energy_above_hull_meV_per_atom": 51, "band_gap_eV": 2.48, "band_gap_with_spin_orbit_eV": 2.48, "magnetic_order": "none"}, "notes_on_the_results": {"notes": ["With 2% less and more volume (steps of 0.02 in ln V), and the shape and atoms relaxed, the pressure changes by +4.60 and −4.16 GPa, which is a bulk modulus of 219 GPa. Each 1% of volume changes a by 0.40% and c by 0.20%.", "The r²SCAN gap changes by +67 meV when squeezed and by −62 meV when stretched, so dE/d ln V is −3.20 eV and dE/dP is 14.6 meV per GPa.", "The gap stays direct, so the least direct gap has nearly the same slope."]}, "run_times": {"this_property": ["r²SCAN relaxation in a fixed cell, 5 runs (18 atoms, 192 k-points): from 12 s (2 steps) to 25 s (5 steps) on 16 vCPUs (AMD EPYC), summing to 96 s.", "r²SCAN single point with band energies, 3 runs (18 atoms, 75 k-points, bands at 30 k-points): 10 s each on 4 vCPUs (AMD EPYC), summing to 30 s.", "Together these used 28 vCPU-minutes."]}}